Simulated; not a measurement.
{"formula": "AuIn3O6", "space_group": "P-1", "property": "Bader charges", "method": {"name": "r²SCAN, with Bader's analysis of the density", "program": "our DFT code", "known_error": "In our tests on over 100 crystals, our DFT code's and VASP's mean charges of an element differed by 0.01 e in the median, and by about 0.3 e at most, in perchlorates, where our DFT code's match a calculation with all the electrons."}, "notes": ["Sites are numbered by element in the order of the structure's list, and are given only where an element's atoms differ by 0.05 e or more.", "A Bader charge is not an oxidation state: in a salt it's usually smaller, and in an alloy it also counts how the atoms share the space.", "Our own script averages the atoms' charges, and gives any maximum of the density on a bond between two like atoms of a non-metal or metalloid to those atoms.", "The values leave out spin–orbit coupling.", "The remaining notes are on the crystal's structure and ground state.", "The gap of an oxide of Zn, Cd, In or tetravalent Sn in r²SCAN is often half the real one."], "values": {"mean_charges_e": {"Au": 1.17, "In": 1.97, "O": -1.18}, "charges_of_unlike_sites_e": {"O1": -1.13, "O2": -1.13, "O3": -1.29}, "mean_basin_volumes_Å3": {"Au": 16.3, "In": 11.7, "O": 12.0}}, "structure": {"cell": {"a": 3.348, "b": 5.414, "c": 6.964, "alpha": 88.53, "beta": 78.33, "gamma": 89.06}, "sites": [["Au", "1a", 0, 0, 0], ["In", "1b", 0, 0, 0.5], ["In", "2i", 0.3833, 0.5277, 0.7626], ["O", "2i", 0.1162, 0.1949, 0.2223], ["O", "2i", 0.1775, 0.6717, 0.0938], ["O", "2i", 0.4715, 0.255, 0.5409]], "relaxed_in": "r²SCAN", "starting_structure": "a calculated one, made by putting other elements into a structure from the Materials Project or the Crystallography Open Database and relaxing it with the learned potential PET-OMat"}, "ground_state": {"method": "r²SCAN", "program": "our DFT code", "energy_above_hull_meV_per_atom": 31, "magnetic_order": "none"}, "run_times": {"this_property": ["Our DFT code, r²SCAN single point with Bader charges (10 atoms, 330 k-points): 8 s on 16 vCPUs (AMD EPYC)."]}}